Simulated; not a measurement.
{"formula": "K3Sm2ErTe6", "space_group": "C2/m", "property": "band gap", "method": {"name": "HSE06, without phonons or spin–orbit coupling, but for the values that name the coupling", "program": "our DFT code", "known_error": "In our tests on six semiconductors with 4f electrons in the core, HSE06's gap was narrower than the measured one, mostly an edge of absorption, by 0.35 eV on average and by up to 0.6."}, "notes": ["HSE06's band edges were sought on its k-mesh, at points where the ground state's bands lie at or near their edges, and where its own levels pointed to a narrower gap. So a place that symmetry doesn't fix is usually taken from those bands, and is only rough.", "Real 4f levels can lie within the gap, and absorb light below it.", "Coordinates of k are in the reciprocal axes of the conventional cell.", "The remaining notes are on the crystal's structure and ground state.", "Sm and Er are calculated as trivalent, with their 4f electrons held in the core, so those moments and levels are left out. Their PAW files are pslibrary's, regenerated with an added f projector that was set by agreement with VASP.", "Sm's empty 4f level may really lie below the conduction band, and narrow the gap.", "The ground state's values with spin–orbit coupling are our DFT code's without it, plus the changes that VASP finds in r²SCAN, since our DFT code can't add it with our PAW files that hold 4f electrons in the core."], "caution": "The crystal's structure or ground state is in some doubt; see the notes after the results.", "structure": {"cell": {"a": 7.784, "b": 13.483, "c": 8.509, "beta": 107.76}, "sites": [["K", "2a", 0, 0, 0], ["K", "4g", 0, 0.3311, 0], ["Sm", "4h", 0, 0.1663, 0.5], ["Er", "2d", 0, 0.5, 0.5], ["Te", "4i", 0.2448, 0, 0.7141], ["Te", "8j", 0.2344, 0.3366, 0.7133]], "relaxed_in": "r²SCAN+rVV10", "starting_structure": "a calculated one from the Alexandria database"}, "values": {"band_gap_eV": 1.88, "gap_type": "indirect", "valence_top_at": "Γ", "conduction_bottom_at": "zone-boundary point k = (0, 1, 0)", "least_direct_gap_eV": 2.53, "least_direct_gap_at": "near k = (0, 0.84, 0)", "band_gap_with_spin_orbit_eV": 1.58, "least_direct_gap_with_spin_orbit_eV": 2.4}, "ground_state": {"method": "r²SCAN+rVV10", "program": "our DFT code", "energy_above_hull_meV_per_atom": 2, "band_gap_eV": 1.52, "band_gap_with_spin_orbit_eV": 1.22, "magnetic_order_without_4f_moments": "none"}, "notes_on_the_results": {"notes": ["The gap with spin–orbit coupling is HSE06's, less the 0.30 eV that the coupling takes from the gap in VASP's r²SCAN on this structure. That is only an estimate, and may be too wide, since VASP's band edges weren't searched for. The least direct gap with it is estimated in the same way. The coupling can't be added in our DFT code, since our PAW files with 4f electrons in the core are only scalar-relativistic.", "The remaining notes are on the crystal's structure and ground state.", "The ground state's band edges weren't searched for again with spin–orbit coupling, so its gap with that may be too wide."]}, "run_times": {"this_property": ["Our DFT code, HSE06 single point with band energies (12 atoms, 3×3×3 k-mesh, bands at 8 k-points): 5.3 min on 16 vCPUs (Intel Xeon)."]}}